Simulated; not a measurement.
{"formula": "La2SnSi2", "space_group": "Cmmm", "property": "electric field gradients and quadrupole couplings", "method": {"name": "r²SCAN", "program": "dft", "known_error": "In our tests on 74 crystals, 83 quadrupole couplings of various elements lay typically 10% from the measured ones, and within 25% four times in five, though small ones can be far off."}, "notes": ["The gradients are for atoms at rest. Vzz is the tensor's principal value of largest size. A coupling is the size of eQVzz/h, for the isotope's tabulated quadrupole moment Q (Stone, IAEA, INDC(NDS)-0833, 2021).", "Spin–orbit coupling is left out, which can move the gradients at and beside Sn. In our tests it moved some heavy elements' by next to nothing, and Bi's in Bi₂Se₃ by over half."], "caution": "Some of these results are doubtful; see the notes after them.", "structure": {"cell": {"a": 3.927, "b": 14.586, "c": 4.453}, "sites": [["La", "4i", 0, 0.1313, 0], ["Sn", "2c", 0.5, 0, 0.5], ["Si", "4j", 0, 0.2962, 0.5]], "relaxed_in": "r²SCAN", "starting_structure": "a calculated one from the Alexandria database"}, "values": {"sites": {"La": {"Vzz_1e21_V_per_m2": 4.85, "asymmetry": 0.32, "Vzz_axis": "along b", "isotope": "139La", "quadrupole_coupling_size_MHz": 24.2, "highest_NQR_line_MHz": 5.13}, "Sn": {"Vzz_1e21_V_per_m2": -23.5, "asymmetry": 0.85}, "Si": {"Vzz_1e21_V_per_m2": -3.0, "asymmetry": 0.48}}}, "ground_state": {"method": "r²SCAN", "program": "dft", "energy_above_hull_meV_per_atom": 8, "magnetic_order": "none"}, "notes_on_the_results": {"notes": ["At Sn and Si, a coarser mesh of k-points may change the gradient by up to a quarter, or by 0.04 × 10²¹ V/m² where it is small.", "Where the asymmetry is near 1, Vzz's sign and axis say little.", "The remaining notes are on the crystal's structure and ground state.", "Learned potentials relaxed some other structures of this formula and put them higher, and DFT didn't calculate them, so one may still be lower."]}, "run_times": {"this_property": ["r²SCAN single point with electric field gradients (5 atoms, 3,234 k-points): 15 s on 16 vCPUs (AMD EPYC).", "r²SCAN single point with electric field gradients (5 atoms, 1,512 k-points): 17 s on 4 vCPUs (AMD EPYC).", "Together these used 5.1 vCPU-minutes."]}}